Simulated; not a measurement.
{"formula": "Zr2ON2", "space_group": "P1", "property": "infrared spectrum", "method": {"name": "r²SCAN, from the harmonic vibrations at Γ and the Born charges", "program": "dft", "known_error": "In our tests of r²SCAN on 200 measured infrared and Raman lines of 41 crystals, half of the frequencies were within 1.6% and nine in ten within 7%, soft ones worst, but no intensity was compared with a measurement."}, "notes": ["By symmetry, the optical modes are 117A, seen in both Raman and infrared spectra.", "Only a few kinds of bond are examined in naming a mode's motion, so it may also stretch others.", "The lines are at their harmonic, transverse frequencies. Stability away from Γ wasn't calculated. Intensities are areas, averaged over directions and for a mole of the formula as it's written. A relative one has the largest as 100. Only the main shares of the kinetic energy are given.", "The remaining notes are on the crystal's structure and ground state.", "The gap in r²SCAN is typically 20 to 30% too narrow, by our tests."], "values": {"infrared_active_lines": 117, "strongest_line_cm-1": 309, "its_intensity_km_per_mol": 698, "total_intensity_km_per_mol": 9387, "highest_polar_longitudinal_frequency_cm-1": 769, "lines": [{"frequency_cm-1": 125, "symmetry": "A", "relative_intensity": 0, "raman_active": true, "kinetic_energy": "Zr 96%"}, {"frequency_cm-1": 131, "symmetry": "A", "relative_intensity": 0, "raman_active": true, "kinetic_energy": "Zr 95%"}, {"frequency_cm-1": 131, "symmetry": "A", "relative_intensity": 0, "raman_active": true, "kinetic_energy": "Zr 95%"}, {"frequency_cm-1": 133, "symmetry": "A", "relative_intensity": 0, "raman_active": true, "kinetic_energy": "Zr 95%"}, {"frequency_cm-1": 140, "symmetry": "A", "relative_intensity": 0, "raman_active": true, "kinetic_energy": "Zr 96%"}, {"frequency_cm-1": 142, "symmetry": "A", "relative_intensity": 0, "raman_active": true, "kinetic_energy": "Zr 95%"}, {"frequency_cm-1": 143, "symmetry": "A", "relative_intensity": 0, "raman_active": true, "kinetic_energy": "Zr 96%"}, {"frequency_cm-1": 144, "symmetry": "A", "relative_intensity": 0, "raman_active": true, "kinetic_energy": "Zr 96%"}, {"frequency_cm-1": 145, "symmetry": "A", "relative_intensity": 0, "raman_active": true, "kinetic_energy": "Zr 96%"}, {"frequency_cm-1": 146, "symmetry": "A", "relative_intensity": 0, "raman_active": true, "kinetic_energy": "Zr 95%"}, {"frequency_cm-1": 151, "symmetry": "A", "relative_intensity": 0, "raman_active": true, "kinetic_energy": "Zr 95%"}, {"frequency_cm-1": 155, "symmetry": "A", "relative_intensity": 0, "raman_active": true, "kinetic_energy": "Zr 96%"}, {"frequency_cm-1": 158, "symmetry": "A", "relative_intensity": 0, "raman_active": true, "kinetic_energy": "Zr 96%"}, {"frequency_cm-1": 159, "symmetry": "A", "relative_intensity": 0, "raman_active": true, "kinetic_energy": "Zr 96%"}, {"frequency_cm-1": 161, "symmetry": "A", "relative_intensity": 2, "raman_active": true, "kinetic_energy": "Zr 96%"}, {"frequency_cm-1": 163, "symmetry": "A", "relative_intensity": 0, "raman_active": true, "kinetic_energy": "Zr 94%"}, {"frequency_cm-1": 165, "symmetry": "A", "relative_intensity": 2, "raman_active": true, "kinetic_energy": "Zr 95%"}, {"frequency_cm-1": 170, "symmetry": "A", "relative_intensity": 0, "raman_active": true, "kinetic_energy": "Zr 95%"}, {"frequency_cm-1": 171, "symmetry": "A", "relative_intensity": 2, "raman_active": true, "kinetic_energy": "Zr 97%"}, {"frequency_cm-1": 178, "symmetry": "A", "relative_intensity": 4, "raman_active": true, "kinetic_energy": "Zr 96%"}, {"frequency_cm-1": 180, "symmetry": "A", "relative_intensity": 6, "raman_active": true, "kinetic_energy": "Zr 96%"}, {"frequency_cm-1": 185, "symmetry": "A", "relative_intensity": 9, "raman_active": true, "kinetic_energy": "Zr 96%"}, {"frequency_cm-1": 193, "symmetry": "A", "relative_intensity": 2, "raman_active": true, "kinetic_energy": "Zr 95%"}, {"frequency_cm-1": 194, "symmetry": "A", "relative_intensity": 5, "raman_active": true, "kinetic_energy": "Zr 94%"}, {"frequency_cm-1": 199, "symmetry": "A", "relative_intensity": 7, "raman_active": true, "kinetic_energy": "Zr 95%"}, {"frequency_cm-1": 206, "symmetry": "A", "relative_intensity": 2, "raman_active": true, "kinetic_energy": "Zr 95%"}, {"frequency_cm-1": 208, "symmetry": "A", "relative_intensity": 4, "raman_active": true, "kinetic_energy": "Zr 93%"}, {"frequency_cm-1": 211, "symmetry": "A", "relative_intensity": 3, "raman_active": true, "kinetic_energy": "Zr 93%"}, {"frequency_cm-1": 217, "symmetry": "A", "relative_intensity": 0, "raman_active": true, "kinetic_energy": "Zr 90%"}, {"frequency_cm-1": 223, "symmetry": "A", "relative_intensity": 0, "raman_active": true, "kinetic_energy": "Zr 92%"}, {"frequency_cm-1": 244, "symmetry": "A", "relative_intensity": 11, "raman_active": true, "kinetic_energy": "Zr 71%, O 22%"}, {"frequency_cm-1": 245, "symmetry": "A", "relative_intensity": 6, "raman_active": true, "kinetic_energy": "Zr 70%, O 23%"}, {"frequency_cm-1": 251, "symmetry": "A", "relative_intensity": 3, "raman_active": true, "kinetic_energy": "Zr 78%"}, {"frequency_cm-1": 256, "symmetry": "A", "relative_intensity": 12, "raman_active": true, "kinetic_energy": "Zr 76%, O 17%"}, {"frequency_cm-1": 258, "symmetry": "A", "relative_intensity": 12, "raman_active": true, "kinetic_energy": "Zr 72%, O 22%"}, {"frequency_cm-1": 261, "symmetry": "A", "relative_intensity": 0, "raman_active": true, "kinetic_energy": "Zr 87%"}, {"frequency_cm-1": 262, "symmetry": "A", "relative_intensity": 1, "raman_active": true, "kinetic_energy": "Zr 85%"}, {"frequency_cm-1": 263, "symmetry": "A", "relative_intensity": 4, "raman_active": true, "kinetic_energy": "Zr 82%"}, {"frequency_cm-1": 266, "symmetry": "A", "relative_intensity": 2, "raman_active": true, "kinetic_energy": "Zr 87%"}, {"frequency_cm-1": 269, "symmetry": "A", "relative_intensity": 0, "raman_active": true, "kinetic_energy": "Zr 92%"}, {"frequency_cm-1": 270, "symmetry": "A", "relative_intensity": 2, "raman_active": true, "kinetic_energy": "Zr 85%"}, {"frequency_cm-1": 275, "symmetry": "A", "relative_intensity": 3, "raman_active": true, "kinetic_energy": "Zr 87%"}, {"frequency_cm-1": 287, "symmetry": "A", "relative_intensity": 44, "raman_active": true, "kinetic_energy": "O 58%, Zr 28%", "motion": "stretches Zr–O"}, {"frequency_cm-1": 294, "symmetry": "A", "relative_intensity": 34, "raman_active": true, "kinetic_energy": "O 62%, Zr 20%, N 18%", "motion": "stretches Zr–O"}, {"frequency_cm-1": 298, "symmetry": "A", "relative_intensity": 47, "raman_active": true, "kinetic_energy": "O 61%, Zr 24%, N 15%", "motion": "stretches Zr–O"}, {"frequency_cm-1": 302, "symmetry": "A", "relative_intensity": 78, "raman_active": true, "kinetic_energy": "O 63%, N 21%, Zr 16%", "motion": "stretches Zr–O"}, {"frequency_cm-1": 309, "symmetry": "A", "relative_intensity": 100, "raman_active": true, "kinetic_energy": "O 44%, Zr 39%, N 17%", "motion": "stretches Zr–O"}, {"frequency_cm-1": 319, "symmetry": "A", "relative_intensity": 40, "raman_active": true, "kinetic_energy": "O 66%, Zr 18%, N 16%", "motion": "stretches Zr–O"}, {"frequency_cm-1": 322, "symmetry": "A", "relative_intensity": 71, "raman_active": true, "kinetic_energy": "O 70%, Zr 18%", "motion": "stretches Zr–O"}, {"frequency_cm-1": 328, "symmetry": "A", "relative_intensity": 54, "raman_active": true, "kinetic_energy": "O 57%, N 22%, Zr 21%", "motion": "stretches Zr–O"}, {"frequency_cm-1": 331, "symmetry": "A", "relative_intensity": 21, "raman_active": true, "kinetic_energy": "O 63%, N 21%, Zr 16%", "motion": "stretches Zr–O"}, {"frequency_cm-1": 334, "symmetry": "A", "relative_intensity": 8, "raman_active": true, "kinetic_energy": "O 49%, Zr 28%, N 23%", "motion": "stretches Zr–O"}, {"frequency_cm-1": 336, "symmetry": "A", "relative_intensity": 9, "raman_active": true, "kinetic_energy": "Zr 63%, O 24%"}, {"frequency_cm-1": 340, "symmetry": "A", "relative_intensity": 17, "raman_active": true, "kinetic_energy": "Zr 60%, O 26%"}, {"frequency_cm-1": 343, "symmetry": "A", "relative_intensity": 7, "raman_active": true, "kinetic_energy": "Zr 78%, O 15%"}, {"frequency_cm-1": 346, "symmetry": "A", "relative_intensity": 26, "raman_active": true, "kinetic_energy": "O 44%, N 34%, Zr 22%"}, {"frequency_cm-1": 354, "symmetry": "A", "relative_intensity": 15, "raman_active": true, "kinetic_energy": "O 63%, N 26%", "motion": "stretches Zr–O"}, {"frequency_cm-1": 358, "symmetry": "A", "relative_intensity": 12, "raman_active": true, "kinetic_energy": "O 45%, N 35%, Zr 20%"}, {"frequency_cm-1": 363, "symmetry": "A", "relative_intensity": 26, "raman_active": true, "kinetic_energy": "O 66%, N 24%", "motion": "stretches Zr–O"}, {"frequency_cm-1": 367, "symmetry": "A", "relative_intensity": 29, "raman_active": true, "kinetic_energy": "O 56%, N 29%", "motion": "stretches Zr–O and Zr–N"}, {"frequency_cm-1": 371, "symmetry": "A", "relative_intensity": 6, "raman_active": true, "kinetic_energy": "N 47%, O 46%"}, {"frequency_cm-1": 378, "symmetry": "A", "relative_intensity": 13, "raman_active": true, "kinetic_energy": "N 50%, O 39%", "motion": "stretches Zr–N and Zr–O"}, {"frequency_cm-1": 382, "symmetry": "A", "relative_intensity": 34, "raman_active": true, "kinetic_energy": "N 64%, O 31%", "motion": "stretches Zr–N"}, {"frequency_cm-1": 393, "symmetry": "A", "relative_intensity": 28, "raman_active": true, "kinetic_energy": "O 52%, N 38%", "motion": "stretches Zr–O and Zr–N"}, {"frequency_cm-1": 395, "symmetry": "A", "relative_intensity": 21, "raman_active": true, "kinetic_energy": "N 61%, O 32%", "motion": "stretches Zr–N and Zr–O"}, {"frequency_cm-1": 400, "symmetry": "A", "relative_intensity": 30, "raman_active": true, "kinetic_energy": "N 49%, O 44%", "motion": "stretches Zr–O and Zr–N"}, {"frequency_cm-1": 409, "symmetry": "A", "relative_intensity": 19, "raman_active": true, "kinetic_energy": "N 61%, O 33%", "motion": "stretches Zr–N and Zr–O"}, {"frequency_cm-1": 410, "symmetry": "A", "relative_intensity": 41, "raman_active": true, "kinetic_energy": "N 63%, O 29%", "motion": "stretches Zr–N"}, {"frequency_cm-1": 416, "symmetry": "A", "relative_intensity": 43, "raman_active": true, "kinetic_energy": "N 64%, O 26%", "motion": "stretches Zr–N"}, {"frequency_cm-1": 420, "symmetry": "A", "relative_intensity": 14, "raman_active": true, "kinetic_energy": "N 67%, O 28%", "motion": "stretches Zr–N"}, {"frequency_cm-1": 424, "symmetry": "A", "relative_intensity": 44, "raman_active": true, "kinetic_energy": "N 70%, O 23%", "motion": "stretches Zr–N"}, {"frequency_cm-1": 429, "symmetry": "A", "relative_intensity": 17, "raman_active": true, "kinetic_energy": "N 62%, O 32%", "motion": "stretches Zr–N and Zr–O"}, {"frequency_cm-1": 434, "symmetry": "A", "relative_intensity": 1, "raman_active": true, "kinetic_energy": "N 74%, O 21%", "motion": "stretches Zr–N"}, {"frequency_cm-1": 439, "symmetry": "A", "relative_intensity": 18, "raman_active": true, "kinetic_energy": "N 71%, O 24%", "motion": "stretches Zr–N"}, {"frequency_cm-1": 448, "symmetry": "A", "relative_intensity": 33, "raman_active": true, "kinetic_energy": "N 60%, O 34%", "motion": "stretches Zr–N and Zr–O"}, {"frequency_cm-1": 448, "symmetry": "A", "relative_intensity": 25, "raman_active": true, "kinetic_energy": "N 85%", "motion": "stretches Zr–N"}, {"frequency_cm-1": 450, "symmetry": "A", "relative_intensity": 33, "raman_active": true, "kinetic_energy": "N 80%", "motion": "stretches Zr–N"}, {"frequency_cm-1": 459, "symmetry": "A", "relative_intensity": 6, "raman_active": true, "kinetic_energy": "N 70%, O 26%", "motion": "stretches Zr–N"}, {"frequency_cm-1": 462, "symmetry": "A", "relative_intensity": 2, "raman_active": true, "kinetic_energy": "N 72%, O 23%", "motion": "stretches Zr–N"}, {"frequency_cm-1": 467, "symmetry": "A", "relative_intensity": 7, "raman_active": true, "kinetic_energy": "N 70%, O 25%", "motion": "stretches Zr–N"}, {"frequency_cm-1": 472, "symmetry": "A", "relative_intensity": 4, "raman_active": true, "kinetic_energy": "N 80%, O 16%", "motion": "stretches Zr–N"}, {"frequency_cm-1": 474, "symmetry": "A", "relative_intensity": 7, "raman_active": true, "kinetic_energy": "N 73%, O 23%", "motion": "stretches Zr–N"}, {"frequency_cm-1": 478, "symmetry": "A", "relative_intensity": 11, "raman_active": true, "kinetic_energy": "N 78%, O 17%", "motion": "stretches Zr–N"}, {"frequency_cm-1": 480, "symmetry": "A", "relative_intensity": 4, "raman_active": true, "kinetic_energy": "N 88%", "motion": "stretches Zr–N"}, {"frequency_cm-1": 491, "symmetry": "A", "relative_intensity": 10, "raman_active": true, "kinetic_energy": "N 80%, O 16%", "motion": "stretches Zr–N"}, {"frequency_cm-1": 497, "symmetry": "A", "relative_intensity": 10, "raman_active": true, "kinetic_energy": "N 67%, O 29%", "motion": "stretches Zr–N"}, {"frequency_cm-1": 498, "symmetry": "A", "relative_intensity": 8, "raman_active": true, "kinetic_energy": "N 78%, O 18%", "motion": "stretches Zr–N"}, {"frequency_cm-1": 503, "symmetry": "A", "relative_intensity": 3, "raman_active": true, "kinetic_energy": "N 86%", "motion": "stretches Zr–N"}, {"frequency_cm-1": 514, "symmetry": "A", "relative_intensity": 5, "raman_active": true, "kinetic_energy": "N 84%", "motion": "stretches Zr–N"}, {"frequency_cm-1": 525, "symmetry": "A", "relative_intensity": 6, "raman_active": true, "kinetic_energy": "N 70%, O 28%", "motion": "stretches Zr–N"}, {"frequency_cm-1": 528, "symmetry": "A", "relative_intensity": 0, "raman_active": true, "kinetic_energy": "N 72%, O 26%", "motion": "stretches Zr–N"}, {"frequency_cm-1": 531, "symmetry": "A", "relative_intensity": 4, "raman_active": true, "kinetic_energy": "N 72%, O 26%", "motion": "stretches Zr–N"}, {"frequency_cm-1": 533, "symmetry": "A", "relative_intensity": 1, "raman_active": true, "kinetic_energy": "N 52%, O 47%", "motion": "stretches Zr–O and Zr–N"}, {"frequency_cm-1": 543, "symmetry": "A", "relative_intensity": 2, "raman_active": true, "kinetic_energy": "N 70%, O 27%", "motion": "stretches Zr–N"}, {"frequency_cm-1": 548, "symmetry": "A", "relative_intensity": 2, "raman_active": true, "kinetic_energy": "N 83%, O 15%", "motion": "stretches Zr–N"}, {"frequency_cm-1": 554, "symmetry": "A", "relative_intensity": 2, "raman_active": true, "kinetic_energy": "N 68%, O 31%", "motion": "stretches Zr–N"}, {"frequency_cm-1": 559, "symmetry": "A", "relative_intensity": 1, "raman_active": true, "kinetic_energy": "N 85%", "motion": "stretches Zr–N"}, {"frequency_cm-1": 566, "symmetry": "A", "relative_intensity": 10, "raman_active": true, "kinetic_energy": "N 76%, O 23%", "motion": "stretches Zr–N"}, {"frequency_cm-1": 571, "symmetry": "A", "relative_intensity": 1, "raman_active": true, "kinetic_energy": "N 84%", "motion": "stretches Zr–N"}, {"frequency_cm-1": 586, "symmetry": "A", "relative_intensity": 6, "raman_active": true, "kinetic_energy": "N 74%, O 24%", "motion": "stretches Zr–N"}, {"frequency_cm-1": 587, "symmetry": "A", "relative_intensity": 1, "raman_active": true, "kinetic_energy": "N 84%", "motion": "stretches Zr–N"}, {"frequency_cm-1": 598, "symmetry": "A", "relative_intensity": 2, "raman_active": true, "kinetic_energy": "N 80%, O 19%", "motion": "stretches Zr–N"}, {"frequency_cm-1": 626, "symmetry": "A", "relative_intensity": 0, "raman_active": true, "kinetic_energy": "N 87%", "motion": "stretches Zr–N"}, {"frequency_cm-1": 653, "symmetry": "A", "relative_intensity": 1, "raman_active": true, "kinetic_energy": "N 86%", "motion": "stretches Zr–N"}, {"frequency_cm-1": 654, "symmetry": "A", "relative_intensity": 0, "raman_active": true, "kinetic_energy": "N 68%, O 29%", "motion": "stretches Zr–N"}, {"frequency_cm-1": 660, "symmetry": "A", "relative_intensity": 0, "raman_active": true, "kinetic_energy": "N 85%", "motion": "stretches Zr–N"}, {"frequency_cm-1": 671, "symmetry": "A", "relative_intensity": 2, "raman_active": true, "kinetic_energy": "N 81%, O 15%", "motion": "stretches Zr–N"}, {"frequency_cm-1": 685, "symmetry": "A", "relative_intensity": 12, "raman_active": true, "kinetic_energy": "N 81%", "motion": "stretches Zr–N"}, {"frequency_cm-1": 694, "symmetry": "A", "relative_intensity": 5, "raman_active": true, "kinetic_energy": "N 80%, O 17%", "motion": "stretches Zr–N"}, {"frequency_cm-1": 698, "symmetry": "A", "relative_intensity": 10, "raman_active": true, "kinetic_energy": "N 89%", "motion": "stretches Zr–N"}, {"frequency_cm-1": 709, "symmetry": "A", "relative_intensity": 1, "raman_active": true, "kinetic_energy": "N 90%", "motion": "stretches Zr–N"}, {"frequency_cm-1": 722, "symmetry": "A", "relative_intensity": 9, "raman_active": true, "kinetic_energy": "N 85%", "motion": "stretches Zr–N"}, {"frequency_cm-1": 723, "symmetry": "A", "relative_intensity": 2, "raman_active": true, "kinetic_energy": "N 90%", "motion": "stretches Zr–N"}, {"frequency_cm-1": 730, "symmetry": "A", "relative_intensity": 8, "raman_active": true, "kinetic_energy": "N 84%", "motion": "stretches Zr–N"}, {"frequency_cm-1": 740, "symmetry": "A", "relative_intensity": 1, "raman_active": true, "kinetic_energy": "N 87%", "motion": "stretches Zr–N"}, {"frequency_cm-1": 751, "symmetry": "A", "relative_intensity": 2, "raman_active": true, "kinetic_energy": "N 90%", "motion": "stretches Zr–N"}, {"frequency_cm-1": 764, "symmetry": "A", "relative_intensity": 1, "raman_active": true, "kinetic_energy": "N 93%", "motion": "stretches Zr–N"}]}, "structure": {"cell": {"a": 8.772, "b": 8.777, "c": 8.796, "alpha": 109.43, "beta": 109.42, "gamma": 109.43}, "sites": [["Zr", "1a", 0, 0, 0], ["Zr", "1a", 0.0034, 0.5009, 0.4927], ["Zr", "1a", 0.0417, 0.7843, 0.3204], ["Zr", "1a", 0.2204, 0.7494, 0.0427], ["Zr", "1a", 0.2468, 0.0384, 0.7793], ["Zr", "1a", 0.255, 0.5306, 0.274], ["Zr", "1a", 0.2833, 0.3145, 0.5337], ["Zr", "1a", 0.4686, 0.2919, 0.2493], ["Zr", "1a", 0.5011, 0.0689, 0.5691], ["Zr", "1a", 0.5083, 0.5642, 0.0707], ["Zr", "1a", 0.5472, 0.7828, 0.8189], ["Zr", "1a", 0.7258, 0.2554, 0.0321], ["Zr", "1a", 0.7561, 0.5425, 0.7958], ["Zr", "1a", 0.7682, 0.0334, 0.2855], ["Zr", "1a", 0.7939, 0.8163, 0.5347], ["Zr", "1a", 0.9738, 0.2852, 0.7532], ["O", "1a", 0.2691, 0.9977, 0.0209], ["O", "1a", 0.2881, 0.5862, 0.5601], ["O", "1a", 0.4779, 0.9811, 0.7651], ["O", "1a", 0.4828, 0.814, 0.0487], ["O", "1a", 0.5336, 0.2929, 0.51], ["O", "1a", 0.7093, 0.0237, 0.5082], ["O", "1a", 0.7205, 0.2746, 0.3046], ["O", "1a", 0.9924, 0.5461, 0.7497], ["N", "1a", 0.0186, 0.7618, 0.5628], ["N", "1a", 0.0258, 0.2645, 0.5219], ["N", "1a", 0.0286, 0.0806, 0.7959], ["N", "1a", 0.2144, 0.2612, 0.255], ["N", "1a", 0.222, 0.4937, 0.0114], ["N", "1a", 0.2513, 0.0718, 0.5507], ["N", "1a", 0.3071, 0.8094, 0.3191], ["N", "1a", 0.4964, 0.303, 0.0142], ["N", "1a", 0.5145, 0.5245, 0.8152], ["N", "1a", 0.528, 0.5654, 0.3303], ["N", "1a", 0.7394, 0.7598, 0.7379], ["N", "1a", 0.7636, 0.3014, 0.8239], ["N", "1a", 0.7889, 0.7995, 0.2727], ["N", "1a", 0.7944, 0.0447, 0.0563], ["N", "1a", 0.9824, 0.4986, 0.2432], ["N", "1a", 0.984, 0.7709, 0.0531]], "relaxed_in": "r²SCAN", "starting_structure": "a calculated one from the Materials Project"}, "ground_state": {"method": "r²SCAN", "program": "dft", "energy_above_hull_meV_per_atom": 0, "magnetic_order": "none"}, "notes_on_the_results": {"notes": ["The Born charges, as means over directions and each element's atoms, are 5.20 for Zr, −3.00 for O and −3.70 for N. A line's dipole needn't follow from the mean Born charges, since their principal values run from 3.52 to 7.06 for Zr, from −4.13 to −2.26 for O and from −4.79 to −2.93 for N."]}, "run_times": {"this_property": ["r²SCAN DFPT Γ-point phonons, permittivity and Born charges with their ground state (40 atoms, 3×3×3 k-mesh, further k-points of its own for the field's response): 11 min on 16 vCPUs (Intel Xeon)."]}}